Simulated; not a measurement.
{"material": "amorphous SiO₂/largely crystalline HfO₂ with an oxide layer of 50% Ca and 50% Sr", "family": "dipole layers between amorphous silica and largely crystalline hafnia", "design": {"dopant": "Sr", "codopant": "Ca", "share": 50}, "added_cations_1e14_per_cm2": {"Ca": 3.63, "Sr": 3.63}, "method": "Learned potentials made this structure. NEP89 quenched the two films, and PET-MAD relaxed them, and then, with every mass set to 25 u, melted the middle of the stack at 5000 K, held it at 3200 K for 4.5 ps, cooled it to 1400 K in 9 ps and then to 100 K, and relaxed it. r²SCAN at 500 eV (PAW, Γ point, dipole correction) then relaxed it for up to 12 steps, towards 0.12 eV/Å. Atoms tagged 0 stayed where the potentials put them, and those tagged 2 moved as one body. The undoped stacks' and crystalline oxides' values were calculated beforehand in the DFT code, with the same PAW files. A threshold shift is the vacuum step of a blank, which is the same stack with a layer of HfO₂, less this stack's.", "check_against_measurements": "This method missed its check: for six elements, differences between mean shifts were 0.32 V off, where 0.25 was allowed and predicting no change gives 0.44. That supports a large change's direction, and not its size. The other quantities are unchecked. No measured shift was compared for Ca. Measured with Sr alone, in other stacks: the most negative of five caps of unknown dose (Kirsch et al., Applied Physics Letters, 2008), whose shifts were 0.25 to 0.6 V in size (Sivasubramani et al., VLSI Symposium 2007).", "limits": "There is no silicon channel, gate metal or fixed charge, and the layer was put at the interface by hand. The potentials have no explicit long-range electrostatics. PET-MAD's energies favour large dipoles more than r²SCAN's do, so it probably exaggerates differences between layers. The slab's free faces can set its gap. The melt's height is fixed by an assumed volume for each oxide, which the added thickness mostly repeats.", "note": "This is one small glass. Its step scatters from glass to glass by 0.6 to 1.2 V, depending on the layer, so only the mean of many is a prediction. A state's shares are as the DFT code divides it among the atoms, and another division would give other shares.", "zero_of_the_shifts": "The blank only adds HfO₂ to HfO₂, which should shift nothing, yet its vacuum step lies 0.26 ± 0.05 V from that of the stack with no layer, for an unknown cause. So the zero of these shifts is unsure by about that much, and those from the blank were mostly more negative than the measured ones.", "threshold_shift_of_all_cells_V": {"mean": -1.178, "standard_error": 0.075, "cells": 127, "mean_from_the_stack_with_no_layer": -0.917}, "r2SCAN": {"vacuum_step_hafnia_less_silica_eV": -1.419, "slab_gap_eV": 4.061, "highest_filled_state_shares": {"O": 0.94, "Si": 0.01, "Hf": 0.03, "Ca": 0.01, "Sr": 0.01}, "lowest_empty_state_shares": {"O": 0.39, "Si": 0.0, "Hf": 0.61, "Ca": 0.0, "Sr": 0.0}, "threshold_shift_V": -0.258, "largest_force_left_eV_per_angstrom": 0.079, "dopants": {"Ca": {"effective_coordination_number": 4.27, "oxygen_bond_angstrom": 2.275, "share_of_its_oxygens_on_Si": 0.64, "share_of_its_oxygens_on_Hf": 0.36}, "Sr": {"effective_coordination_number": 5.95, "oxygen_bond_angstrom": 2.565, "share_of_its_oxygens_on_Si": 0.45, "share_of_its_oxygens_on_Hf": 0.64}}, "Si_O_Si_bridges": 43, "oxygens_on_one_Si": 10, "O_O_bonds": 0}, "structure_from_the_learned_potentials": {"cell_angstrom": [10.5, 10.5, 29.0], "elements": "O O O O Si O O Si Si Si O O Si O O O O Si Si O O O O O Si Si O Si O O O O O Si Si Si O Si Si Si Si O O O O O O Si O O O O O O O O O O Si Si Si O O Si O O Si O O O Si O O O Hf O O Hf O O O Hf O O Hf O Hf Hf O O O O Hf Hf Hf O O O Hf Hf O O O O O O O Hf Hf Hf Hf O O Hf Hf O O O O Hf O O Hf Hf O Hf O Hf O O O Hf O O O O O O Hf O O O O O Ca O O Ca Ca O O O Sr Sr O Sr Ca O Sr O", "tags": "0100101111100111011011101001101010000000011100100110101000010000011011102121121212222122211211122112222222111111122211111211211212121212222212111111111111111111", "positions_angstrom": [[6.782, 2.084, 7.572], [9.052, 8.404, 11.018], [2.41, 1.189, 8.369], [6.141, 0.869, 5.332], [3.533, 7.206, 16.165], [6.708, 7.78, 6.601], [5.81, 8.242, 11.287], [8.889, 2.361, 11.177], [10.187, 4.664, 9.748], [6.116, 9.085, 12.644], [2.403, 2.717, 12.198], [4.824, 8.987, 5.453], [7.979, 6.825, 7.019], [4.932, 2.486, 12.072], [4.83, 6.091, 9.97], [2.489, 5.929, 16.176], [10.348, 5.186, 8.254], [2.43, 0.404, 9.776], [8.745, 7.207, 9.957], [9.706, 1.882, 7.975], [1.231, 1.122, 10.573], [9.125, 7.176, 13.523], [9.879, 6.096, 10.47], [5.014, 4.557, 7.769], [5.138, 1.131, 11.201], [10.426, 5.354, 6.639], [1.465, 5.712, 6.187], [1.119, 2.572, 11.278], [2.13, 9.357, 9.414], [2.702, 5.34, 8.464], [8.941, 3.692, 10.182], [10.083, 3.88, 6.082], [7.67, 2.504, 12.14], [9.359, 0.531, 8.809], [7.016, 2.098, 5.959], [4.957, 0.007, 6.06], [5.346, 5.989, 5.511], [6.513, 0.741, 8.429], [1.21, 9.049, 8.092], [5.143, 7.518, 6.12], [9.977, 2.309, 6.428], [7.7, 9.343, 13.039], [10.345, 9.468, 13.33], [5.058, 6.767, 15.892], [9.336, 6.486, 6.143], [7.905, 10.429, 8.448], [3.754, 0.51, 10.66], [2.366, 6.455, 7.338], [0.948, 1.643, 6.093], [5.647, 0.155, 12.398], [6.116, 1.184, 9.929], [7.331, 5.355, 7.208], [2.797, 8.378, 15.399], [8.602, 1.874, 5.619], [3.857, 3.693, 10.13], [1.222, 7.476, 7.883], [6.362, 3.542, 5.559], [3.753, 7.246, 6.984], [2.174, 0.802, 6.773], [5.962, 6.621, 11.017], [5.979, 4.816, 6.489], [10.334, 9.829, 8.368], [5.356, 10.391, 7.658], [4.13, 4.898, 9.086], [1.809, 9.721, 6.745], [3.705, 4.882, 12.64], [3.736, 3.591, 11.779], [3.577, 0.885, 5.953], [9.14, 1.007, 10.338], [6.231, 5.902, 12.411], [9.167, 8.58, 12.705], [8.545, 7.534, 8.338], [7.519, 5.64, 21.841], [0.387, 7.075, 17.939], [2.267, 6.76, 22.138], [2.228, 7.014, 19.96], [0.672, 4.473, 18.374], [9.269, 1.508, 22.139], [9.164, 9.879, 16.181], [7.517, 8.167, 21.649], [9.198, 4.225, 19.8], [4.017, 4.176, 23.238], [4.009, 2.919, 21.655], [5.768, 8.132, 23.601], [2.267, 1.511, 22.139], [5.842, 4.126, 19.817], [5.769, 6.758, 22.133], [4.017, 9.425, 23.236], [2.27, 5.326, 23.668], [0.682, 9.72, 17.865], [7.607, 4.41, 17.92], [0.514, 8.166, 21.652], [7.645, 8.27, 19.492], [2.226, 0.591, 17.94], [4.19, 2.984, 19.561], [5.771, 5.324, 23.661], [0.516, 2.917, 21.657], [7.129, 9.774, 18.223], [5.762, 0.738, 17.745], [5.769, 1.509, 22.138], [9.268, 2.881, 23.609], [2.265, 8.133, 23.607], [5.768, 0.073, 23.664], [2.269, 0.075, 23.665], [4.017, 0.394, 21.846], [7.517, 2.916, 21.654], [7.671, 1.88, 17.694], [9.291, 5.661, 18.274], [7.514, 3.063, 19.515], [0.303, 2.885, 19.549], [3.819, 8.484, 19.545], [3.573, 7.403, 17.842], [7.809, 7.106, 17.881], [0.518, 9.422, 23.236], [7.518, 9.421, 23.234], [9.269, 0.071, 23.666], [6.876, 3.928, 14.843], [9.294, 9.515, 19.559], [5.718, 7.531, 19.885], [9.252, 0.258, 17.921], [9.187, 1.678, 19.995], [7.518, 0.392, 21.847], [2.085, 5.826, 18.161], [8.268, 3.552, 16.146], [9.267, 8.13, 23.604], [0.538, 8.458, 19.477], [3.512, 4.64, 18.753], [7.52, 4.175, 23.234], [5.847, 1.578, 19.887], [9.267, 5.324, 23.663], [5.84, 0.43, 15.796], [0.518, 4.173, 23.241], [2.235, 2.013, 19.856], [5.767, 2.884, 23.606], [2.215, 9.648, 19.796], [0.518, 0.39, 21.846], [0.52, 5.639, 21.847], [2.267, 2.883, 23.611], [9.27, 6.758, 22.134], [4.009, 8.169, 21.652], [4.106, 1.977, 17.833], [4.017, 5.642, 21.846], [0.313, 1.696, 17.91], [9.29, 6.991, 20.013], [5.123, 5.309, 14.171], [7.375, 6.418, 10.246], [10.245, 2.553, 12.141], [0.129, 0.664, 14.811], [7.033, 1.579, 14.014], [4.219, 9.949, 18.206], [9.44, 5.157, 16.255], [0.992, 3.854, 10.269], [8.37, 4.984, 12.788], [0.32, 7.717, 15.426], [9.026, 2.126, 15.058], [5.659, 5.783, 18.098], [3.893, 10.198, 14.813], [5.36, 8.625, 13.946], [7.092, 8.582, 15.755], [2.209, 0.656, 16.002]]}, "structure_after_r2SCAN": {"cell_angstrom": [10.5, 10.5, 29.0], "elements": "O O O O Si O O Si Si Si O O Si O O O O Si Si O O O O O Si Si O Si O O O O O Si Si Si O Si Si Si Si O O O O O O Si O O O O O O O O O O Si Si Si O O Si O O Si O O O Si O O O Hf O O Hf O O O Hf O O Hf O Hf Hf O O O O Hf Hf Hf O O O Hf Hf O O O O O O O Hf Hf Hf Hf O O Hf Hf O O O O Hf O O Hf Hf O Hf O Hf O O O Hf O O O O O O Hf O O O O O Ca O O Ca Ca O O O Sr Sr O Sr Ca O Sr O", "tags": "0100101111100111011011101001101010000000011100100110101000010000011011102121121212222122211211122112222222111111122211111211211212121212222212111111111111111111", "positions_angstrom": [[6.782, 2.084, 7.572], [8.871, 8.444, 10.992], [2.41, 1.189, 8.369], [6.141, 0.869, 5.332], [2.936, 7.289, 16.031], [6.708, 7.78, 6.601], [5.642, 8.225, 11.176], [8.815, 2.395, 11.16], [10.146, 4.701, 9.759], [5.856, 9.034, 12.561], [2.354, 2.707, 12.181], [4.824, 8.987, 5.453], [7.979, 6.825, 7.019], [4.859, 2.469, 12.06], [4.791, 6.054, 9.987], [1.87, 6.034, 16.017], [10.348, 5.186, 8.254], [2.385, 0.41, 9.774], [8.677, 7.206, 9.952], [9.706, 1.882, 7.975], [1.178, 1.136, 10.556], [9.191, 7.137, 13.407], [9.834, 6.137, 10.459], [5.014, 4.557, 7.769], [5.095, 1.138, 11.143], [10.426, 5.354, 6.639], [1.465, 5.712, 6.187], [1.048, 2.578, 11.281], [2.108, 9.36, 9.425], [2.702, 5.34, 8.464], [8.909, 3.712, 10.161], [10.083, 3.88, 6.082], [7.584, 2.541, 12.105], [9.359, 0.531, 8.809], [7.016, 2.098, 5.959], [4.957, 0.007, 6.06], [5.346, 5.989, 5.511], [6.513, 0.741, 8.429], [1.21, 9.049, 8.092], [5.143, 7.518, 6.12], [9.977, 2.309, 6.428], [7.384, 8.976, 13.133], [9.934, 9.641, 13.294], [4.477, 6.903, 15.811], [9.336, 6.486, 6.143], [7.905, 10.429, 8.448], [3.698, 0.504, 10.674], [2.366, 6.455, 7.338], [0.948, 1.643, 6.093], [5.703, 0.154, 12.266], [6.06, 1.245, 9.882], [7.331, 5.355, 7.208], [2.28, 8.485, 15.24], [8.602, 1.874, 5.619], [3.842, 3.626, 10.059], [1.222, 7.476, 7.883], [6.362, 3.542, 5.559], [3.753, 7.246, 6.984], [2.174, 0.802, 6.773], [5.935, 6.618, 10.989], [5.979, 4.816, 6.489], [10.334, 9.829, 8.368], [5.356, 10.391, 7.658], [4.13, 4.898, 9.086], [1.809, 9.721, 6.745], [3.604, 4.931, 12.446], [3.67, 3.578, 11.7], [3.577, 0.885, 5.953], [9.096, 1.038, 10.328], [6.247, 5.978, 12.418], [8.942, 8.549, 12.668], [8.545, 7.534, 8.338], [6.817, 5.705, 21.686], [-0.295, 7.14, 17.786], [1.565, 6.824, 21.982], [1.537, 7.075, 19.797], [-0.013, 4.55, 18.222], [8.567, 1.572, 21.984], [8.506, 10.088, 16.03], [6.815, 8.231, 21.494], [8.521, 4.29, 19.66], [3.315, 4.24, 23.082], [3.307, 2.984, 21.499], [5.065, 8.197, 23.445], [1.565, 1.575, 21.984], [5.13, 4.194, 19.697], [5.067, 6.823, 21.977], [3.314, 9.489, 23.08], [1.568, 5.39, 23.512], [0.011, 9.768, 17.706], [6.902, 4.519, 17.844], [-0.188, 8.23, 21.496], [6.958, 8.35, 19.34], [1.567, 0.643, 17.796], [3.483, 3.056, 19.41], [5.068, 5.388, 23.506], [-0.187, 2.981, 21.501], [6.452, 9.872, 18.089], [5.075, 0.827, 17.596], [5.066, 1.573, 21.982], [8.566, 2.945, 23.454], [1.563, 8.197, 23.452], [5.065, 0.137, 23.509], [1.566, 0.139, 23.51], [3.315, 0.458, 21.69], [6.815, 2.981, 21.498], [6.992, 1.973, 17.556], [8.61, 5.734, 18.128], [6.814, 3.148, 19.393], [-0.379, 2.963, 19.391], [3.132, 8.553, 19.405], [2.888, 7.49, 17.7], [7.139, 7.21, 17.727], [-0.185, 9.486, 23.081], [6.816, 9.485, 23.079], [8.566, 0.136, 23.51], [6.161, 3.969, 14.823], [8.623, 9.573, 19.409], [5.029, 7.601, 19.732], [8.589, 0.356, 17.809], [8.501, 1.744, 19.829], [6.816, 0.456, 21.692], [1.404, 5.898, 17.983], [7.548, 3.593, 16.101], [8.565, 8.194, 23.448], [-0.145, 8.514, 19.332], [2.809, 4.704, 18.598], [6.817, 4.239, 23.079], [5.152, 1.653, 19.729], [8.564, 5.388, 23.508], [5.183, 0.522, 15.654], [-0.184, 4.237, 23.085], [1.545, 2.072, 19.71], [5.064, 2.948, 23.45], [1.525, 9.714, 19.644], [-0.184, 0.454, 21.691], [-0.182, 5.703, 21.692], [1.564, 2.948, 23.456], [8.567, 6.822, 21.979], [3.307, 8.233, 21.496], [3.413, 2.052, 17.676], [3.314, 5.707, 21.691], [-0.35, 1.773, 17.751], [8.593, 7.055, 19.862], [4.814, 5.623, 14.012], [7.303, 6.41, 10.163], [10.174, 2.542, 12.155], [-0.459, 0.913, 14.661], [6.437, 1.816, 13.863], [3.559, 10.027, 18.089], [8.7, 5.205, 16.111], [0.942, 3.883, 10.309], [8.328, 4.933, 13.086], [-0.153, 8.094, 15.411], [8.43, 2.372, 14.88], [4.964, 5.853, 17.976], [3.291, 10.286, 14.585], [4.855, 8.701, 13.743], [6.471, 8.728, 15.691], [1.574, 0.677, 15.861]]}, "run_times": ["melt and quench of 2 cells with the learned potential PET-MAD, 64 runs (160 atoms): 1,929 to 5,325 s each on 4 vCPUs (AMD EPYC, Intel Xeon).", "r²SCAN relaxation, 127 runs (160 atoms): 106 to 887 s each on 16 vCPUs (AMD EPYC, Intel Xeon).", "HSE06 single point, 4 runs (160 atoms): 398 to 723 s each on 16 vCPUs (AMD EPYC, Intel Xeon)."]}